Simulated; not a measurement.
{"formula": "Ti5NbIn4", "space_group": "P4/mmm", "property": "optical response and colour of a metal", "method": {"name": "r²SCAN", "program": "dft", "known_error": "In our tests on 21 metals, its reflectance near 633 nm missed the measured one by 4 percentage points in the median, but by 19 to 28 in copper, TiN and AuAl₂, and in an earlier test by 38 in VN."}, "notes": ["The spectrum is that of independent particles, without local fields or spin–orbit coupling. The free electrons' damping isn't calculated, but taken as 0.1 eV. The transitions between bands are smeared by 0.1 eV, and their lifetimes, which would smooth peaks and dips, are left out.", "A reflectance is a flat surface's at normal incidence, and the colour is that of its mirror reflection in daylight. They and ε are means over polarisations. The film is free-standing and has that mean ε, and the sunlight is AM1.5G. The sphere is far smaller than the wavelength, and a value for a range is a mean over photon energy.", "These are the figures of the magnetic order that is given, and can change much with that order. The plasma energy and colour can be far off if the moments are false.", "The lowest plasmon is taken as the first energy at which ε₁ rises through zero with an ε₂ under 2, or under 5 if that zero is sharp. The strongest peak of energy loss can lie far higher. Over 8 eV ε₁ often grazes zero, so the plasmon can be many eV wide, and another zero could have counted. Its energy hasn't been tested against measurement.", "The remaining notes are on the crystal's structure and ground state.", "r²SCAN can give a metal moments that are too large, or that the real one lacks, and can choose the wrong order."], "caution": "The crystal's structure or ground state is in some doubt; see the notes after the results.", "values": {"unscreened_plasma_energy_of_free_electrons_eV": 2.62, "least_unscreened_plasma_energy_over_polarisations_eV": 0.87, "polarisation_of_plasmon_and_onset": "across c", "lowest_plasmon_eV": 14.28, "interband_onset_eV": null, "reflectance_percent": {"450 nm": 50, "550 nm": 52, "633 nm": 55, "650 nm": 55}, "permittivity_at_633_nm": {"ε1": 0.67, "ε2": 22}, "interband_ε2": {"0.5 eV": 39, "0.75 eV": 39, "1 eV": 34, "1.25 eV": 30, "1.5 eV": 30, "2 eV": 21, "3 eV": 15, "5 eV": 10}, "colour_CIELAB": {"L*": 77, "a*": 1, "b*": 2, "C*": 2}, "sunlight_absorbed_by_an_opaque_piece_percent": 45, "daylight_through_a_10_nm_film_percent": 23, "width_of_hyperbolic_range_eV": 0.0, "absorption_of_a_small_sphere_in_water_um2_per_um3": {"400 to 700 nm": 14, "700 to 1350 nm": 4.3}, "mean_interband_ε2_from_800_to_2500_nm": 34}, "structure": {"cell": {"a": 3.473, "c": 15.735}, "sites": [["Ti", "1a", 0, 0, 0], ["Ti", "2g", 0, 0, 0.1978], ["Ti", "2g", 0, 0, 0.408], ["Nb", "1d", 0.5, 0.5, 0.5], ["In", "2h", 0.5, 0.5, 0.0995], ["In", "2h", 0.5, 0.5, 0.3044]], "relaxed_in": "r²SCAN", "starting_structure": "a calculated one from the Alexandria database"}, "ground_state": {"method": "r²SCAN", "program": "dft", "energy_above_hull_meV_per_atom": 72, "magnetic_order": "ferrimagnetic"}, "notes_on_the_results": {"notes": ["The free electrons' plasma energy is 2.62 eV (3.2 across c and 0.9 along c). The plasmon is given for light polarised across c, where the crystal conducts best. That polarisation's ε₁ first rises through zero at 0.53 eV, but with an ε₂ of 34 that is too damped to count as a plasmon. The lowest zero that is sharp, or has little loss, is the plasmon at 14.28 eV.", "Up to 8 eV, the mean ε₂ of the transitions between bands has a local peak of 42 at 0.6 eV. For light polarised across c, the ε₂ of the transitions between bands is already over 1 at 0.3 eV, the lowest energy that is looked at, so no onset is given. A clear window, in which it stays under 1 just above the plasmon, is looked for only where the plasmon lies under 5 eV.", "At 633 nm, by axis, ε is 3.3 + 21i across c and −4.6 + 26i along c. Depending on the polarisation, it reflects 52% across c and 61% along c, a contrast of 9 points.", "The absorption of a small sphere of it in water has no strong, clear peak between 0.5 and 5 eV, but rises to 50 μm² per μm³ by 5 eV. The sphere's plasmon needs ε₁ near −3.5 and a small ε₂.", "From 1.75 eV to 3.06 eV, ε₁ is negative for one polarisation and positive for another, and that is the widest of several such stretches. But to count as hyperbolic it has to be larger in size than ε₂ in both, and no such range is 0.05 eV wide. Within that stretch it comes nearest at 2.04 eV, where ε is 3.4 + 19i across c and −4.1 + 23i along c.", "The remaining notes are on the crystal's structure and ground state.", "Started from a learned potential's guess instead, DFT relaxes the crystal into another form, with space group P4/mmm and 19.02 Å³ per atom, which is 10 meV per atom lower, and which the energy above the hull doesn't count.", "Against the structure on which the magnetic orders were first compared, the lowest one's relaxation strains the crystal by up to 2.8%."]}, "run_times": {"this_property": ["r²SCAN single point with independent-particle optics (10 atoms, 484 k-points, 242-point k-mesh for the optics, 150 bands, k·p interpolation between the k-points, spin-polarised): 50 s on 16 vCPUs (AMD EPYC)."]}}